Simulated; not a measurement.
{"formula": "CdC2O4·3H2O", "space_group": "P-1", "property": "relaxed structure and formation energy", "method": {"name": "r²SCAN+rVV10", "program": "dft", "known_error": "On molecular and organic crystals with hydrogen in our tests, none with a Hubbard U, it put 14 formation energies 0.1 eV per atom below their measured enthalpies, and made volumes 5% too small, on average. Its competing phases and elements may have used any of our builds. Put on one zero, their energies agreed within 0.13 meV per atom in nine of ten, but about one magnetic run in fifty ended in another state."}, "notes": ["The hull is built from a list of measured and predicted phases of these elements, in the same method. Most of those were relaxed by a learned potential and then loosely by DFT, which in a few left the potential's cell as it was.", "The formation energy leaves out zero-point energy, which matters with so much hydrogen.", "A label such as H1 counts that element's sites, in the structure's order.", "The formation energy is relative to hcp Cd, H₂ molecules, graphite and O₂ molecules.", "The gap in r²SCAN+rVV10 is typically 20 to 30% too narrow, by our tests."], "structure": {"cell": {"a": 5.98, "b": 6.501, "c": 8.352, "alpha": 74.54, "beta": 73.57, "gamma": 80.73}, "sites": [["Cd", "2i", 0.0497, 0.2978, 0.2049], ["H", "2i", 0.0379, 0.8887, 0.1444], ["H", "2i", 0.2405, 0.0094, 0.5678], ["H", "2i", 0.2815, 0.9023, 0.1683], ["H", "2i", 0.388, 0.7619, 0.4148], ["H", "2i", 0.3968, 0.8386, 0.6808], ["H", "2i", 0.3986, 0.304, 0.7219], ["C", "2i", 0.0593, 0.3961, 0.5486], ["C", "2i", 0.4325, 0.584, 0.9414], ["O", "2i", 0.0875, 0.3937, 0.6928], ["O", "2i", 0.1183, 0.2424, 0.4771], ["O", "2i", 0.1581, 0.9867, 0.1135], ["O", "2i", 0.2214, 0.5566, 0.9622], ["O", "2i", 0.2867, 0.8551, 0.6087], ["O", "2i", 0.4318, 0.7232, 0.3034], ["O", "2i", 0.459, 0.2673, 0.1641]], "relaxed_in": "r²SCAN+rVV10", "before_relaxation": {"source": "a calculated one from the Materials Project", "space_group": "P1", "cell": {"a": 6.159, "b": 6.758, "c": 8.633, "alpha": 72.67, "beta": 73.15, "gamma": 78.9}, "sites": [["Cd", "1a", 0, 0, 0], ["Cd", "1a", 0.1037, 0.6193, 0.42], ["H", "1a", 0.1094, 0.2235, 0.3517], ["H", "1a", 0.2714, 0.3239, 0.7808], ["H", "1a", 0.3417, 0.2211, 0.3977], ["H", "1a", 0.4284, 0.1468, 0.8924], ["H", "1a", 0.4484, 0.0929, 0.6276], ["H", "1a", 0.4665, 0.5555, 0.9592], ["H", "1a", 0.6656, 0.5373, 0.8038], ["H", "1a", 0.667, 0.4837, 0.5272], ["H", "1a", 0.6693, 0.0359, 0.4934], ["H", "1a", 0.7583, 0.3217, 0.1591], ["H", "1a", 0.8199, 0.3076, 0.6394], ["H", "1a", 0.9999, 0.3892, 0.0843], ["C", "1a", 0.0998, 0.7016, 0.7646], ["C", "1a", 0.4853, 0.8899, 0.1472], ["C", "1a", 0.6221, 0.7327, 0.2677], ["C", "1a", 0.9925, 0.9124, 0.6642], ["O", "1a", 0.1125, 0.6871, 0.9114], ["O", "1a", 0.1678, 0.556, 0.6907], ["O", "1a", 0.2261, 0.3125, 0.3366], ["O", "1a", 0.2804, 0.8571, 0.1684], ["O", "1a", 0.318, 0.1697, 0.8217], ["O", "1a", 0.5021, 0.0667, 0.5147], ["O", "1a", 0.5209, 0.587, 0.3769], ["O", "1a", 0.585, 0.0372, 0.0388], ["O", "1a", 0.631, 0.56, 0.9167], ["O", "1a", 0.7739, 0.4605, 0.6006], ["O", "1a", 0.828, 0.7623, 0.247], ["O", "1a", 0.9194, 0.2665, 0.1491], ["O", "1a", 0.9342, 0.0631, 0.7318], ["O", "1a", 0.9688, 0.9217, 0.5204]]}}, "values": {"formation_energy_eV_per_atom": -1.176, "energy_above_hull_meV_per_atom": 37, "cohesive_energy_eV_per_atom": 4.35, "band_gap_eV": 4.05, "gap_is_direct": false, "least_direct_gap_eV": 4.07, "density_g_per_cm3": 2.83, "volume_Å3_per_atom": 9.34, "magnetic_order": "none", "dimensions_of_bonding": 2, "is_polar": false, "nearest_neighbours_Å": {"H–O": 0.97, "C–O": 1.25, "Cd–O": 2.28}, "neighbours": {"Cd": "7 O at 2.28 to 2.36 Å", "H1": "1 O at 0.97 Å, facing 1 O at 2.08 Å (O–H···O 145°)", "H2, H3 and H5": "1 O at 0.99 Å, facing 1 O at 1.66 to 1.72 Å (O–H···O 161 to 165°)", "H4 and H6": "1 O at 0.97 to 0.98 Å, facing 1 O at 1.79 to 1.92 Å (O–H···O 161 to 174°)", "C1 and C2": "2 O at 1.25 to 1.26 Å (125 to 126° apart) and 1 C at 1.55 to 1.56 Å", "O1, O2 and O7": "1 C at 1.25 to 1.26 Å and 1 Cd at 2.33 to 2.36 Å (C–O–Cd 117°)", "O3 and O5": "2 H at 0.97 to 0.99 Å (104 to 109° apart) and 1 Cd at 2.28 to 2.35 Å", "O4": "1 C at 1.26 Å and 2 Cd at 2.36 Å", "O6": "2 H at 0.97 and 0.98 Å (104° apart)"}, "shortest_distances_of_other_pairs_Å": {"Cd–Cd": 3.85}, "lowest_mixture_of_other_formulas": [{"formula": "H2O", "space_group": "R-3", "share_of_atoms": 0.562, "formation_energy_eV_per_atom": -1.067, "structure_is_from": "the Materials Project"}, {"formula": "CdCO3", "space_group": "R-3c", "share_of_atoms": 0.312, "formation_energy_eV_per_atom": -1.547, "structure_is_from": "the Materials Project"}, {"formula": "CO2", "space_group": "Pa-3", "share_of_atoms": 0.094, "formation_energy_eV_per_atom": -1.384, "structure_is_from": "the Materials Project"}, {"formula": "C", "share_of_atoms": 0.031}], "energy_above_that_mixture_meV_per_atom": 37}, "measured": ["Measured at 100 K: a = 5.998 Å, b = 6.592 Å, c = 8.459 Å, α = 74.67°, β = 74.28° and γ = 81.17° (Das et al., Dalton Transactions, 2009; COD 7000625). The relaxed volume is 3.4% smaller. In the measured cell, the relaxed fractional coordinates put every atom but H within 0.11 Å of its measured place, and every H within 0.29 Å. A measured place of H is often rough, above all where it was found with X-rays, which hardly see H and put it too near the atom that it is bonded to.", "Measured: volume 9.67 Å³/atom (100 K, diffraction)."], "notes_on_the_results": {"notes": ["DFT reaches this structure both by itself and after a learned potential has taken the relaxation's first steps. No distortion of lower symmetry was looked for, except any that an order of spins or orbitals brings, so the crystal may be unstable against one.", "The crystal's relaxation began in space group P1 with 32 atoms in the primitive cell, and ended within 0.03 Å of the higher symmetry of space group P-1.", "Through its 7 O, Cd shares an edge with 1 Cd. That count leaves out C.", "The strongest bonds, judged by their lengths, form layers and separate H₂O groups, and the shortest contact between those is H–O at 1.66 Å. That joins two of one kind of part, and not parts of different kinds. Between atoms other than H it is O–O at 2.63 Å.", "No other structure of this formula was found to lie lower.", "The relaxed crystal is itself among the listed phases, and the Materials Project or the COD lists a sample in its space group.", "No moments survive from a start with parallel spins.", "The band gap is indirect, from a point near k = (−0.15, 0.21, 0.4) to a point near k = (0.11, 0.43, 0.25). The least direct gap lies at the zone-boundary point k = (0, 0.5, 0). Here k is in the reciprocal axes of the conventional cell."]}, "run_times": {"relaxation_and_ground_state": ["The learned potential PET-MAD, first guess at the structure, which DFT may not use (32 atoms): 32 s on 4 vCPUs (AMD EPYC).", "r²SCAN+rVV10 single point, 2 runs (32 atoms, spin-polarised): 16 s (36 k-points) and 17 s (40 k-points) on 16 vCPUs (AMD EPYC).", "r²SCAN+rVV10 relaxation, 3 runs (32 atoms): from 16 s (24 k-points, 8 steps) to 26 s (40 k-points, 11 steps) on 16 vCPUs (AMD EPYC), summing to 62 s.", "r²SCAN+rVV10 single point with band energies, 3 runs (32 atoms, 40 k-points): from 10 s (bands at 15 k-points) to 17 s (bands at 145 k-points) on 16 vCPUs (AMD EPYC), summing to 40 s.", "Together these used 38 vCPU-minutes."]}}